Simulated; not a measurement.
{"formula": "SrHfO3", "space_group": "Cmcm", "property": "shifts of the vibrations at Γ with pressure", "method": {"name": "harmonic modes at Γ, from force constants by perturbation theory in r²SCAN, in cells with 2% less and more volume, with the shape and atoms relaxed", "program": "The DFT code, with our own scripts for the modes and their slopes", "known_error": "In our tests on 14 insulators without moments, half of 62 measured slopes, all under 10 cm⁻¹ per GPa, were met within 0.4, and nine in ten within 1.1."}, "notes": ["A Grüneisen parameter is −d ln ν/d ln V, and a slope is that times the frequency over the bulk modulus, both at zero pressure and 0 K.", "A line whose frequency is imaginary or zero is given no shift.", "In our tests, two codes' Grüneisen parameters differed by up to 0.15 for lines above 170 cm⁻¹, and mostly by up to 0.4 for those from 90 to 150, and none under 90 was compared. For a line near 90 cm⁻¹ that pressure softens fast, they were −5.9 and −4.4.", "Polar modes are taken at their transverse frequencies.", "A negative frequency is an imaginary one.", "The values leave out spin–orbit coupling.", "The remaining notes are on the crystal's structure and ground state.", "The gap in r²SCAN is typically 20 to 30% too narrow, by our tests."], "caution": "Some of these results are doubtful; see the notes after them.", "structure": {"cell": {"a": 8.13, "b": 8.225, "c": 8.183}, "sites": [["Sr", "4c", 0, 0.0065, 0.25], ["Sr", "4c", 0, 0.51, 0.25], ["Hf", "8d", 0.25, 0.25, 0], ["O", "8e", 0.2143, 0, 0], ["O", "8f", 0, 0.2832, 0.0434], ["O", "8g", 0.2053, 0.746, 0.25]], "relaxed_in": "r²SCAN", "starting_structure": "a calculated one from the Materials Project"}, "values": {"highest_mode_slope_cm-1_per_GPa": null, "highest_mode_gruneisen_parameter": null, "least_gruneisen_parameter_of_modes_from_50_cm-1": null, "modes": [{"frequency_cm-1": -77, "symmetry": "B1g", "allowed_in": "Raman", "gruneisen_parameter": null, "slope_cm-1_per_GPa": null, "kinetic_energy_and_motion": "O 79%, Sr 21%"}, {"frequency_cm-1": 81, "symmetry": "B2u", "allowed_in": "infrared", "gruneisen_parameter": null, "slope_cm-1_per_GPa": null, "kinetic_energy_and_motion": "Sr 76%, Hf 17%"}, {"frequency_cm-1": 82, "symmetry": "B3u", "allowed_in": "infrared", "gruneisen_parameter": null, "slope_cm-1_per_GPa": null, "kinetic_energy_and_motion": "Sr 67%, Hf 21%"}, {"frequency_cm-1": 85, "symmetry": "B1u", "allowed_in": "infrared", "gruneisen_parameter": null, "slope_cm-1_per_GPa": null, "kinetic_energy_and_motion": "Hf 42%, Sr 38%, O 19%"}, {"frequency_cm-1": 92, "symmetry": "Ag", "allowed_in": "Raman", "gruneisen_parameter": null, "slope_cm-1_per_GPa": null, "kinetic_energy_and_motion": "O 54%, Sr 46%"}, {"frequency_cm-1": 92, "symmetry": "Au", "allowed_in": "neither Raman nor infrared", "gruneisen_parameter": null, "slope_cm-1_per_GPa": null, "kinetic_energy_and_motion": "Hf 87%"}, {"frequency_cm-1": 101, "symmetry": "Ag", "allowed_in": "Raman", "gruneisen_parameter": null, "slope_cm-1_per_GPa": null, "kinetic_energy_and_motion": "Sr 71%, O 29%"}, {"frequency_cm-1": 102, "symmetry": "B1u", "allowed_in": "infrared", "gruneisen_parameter": null, "slope_cm-1_per_GPa": null, "kinetic_energy_and_motion": "Sr 58%, Hf 36%"}, {"frequency_cm-1": 105, "symmetry": "B3g", "allowed_in": "Raman", "gruneisen_parameter": null, "slope_cm-1_per_GPa": null, "kinetic_energy_and_motion": "O 67%, Sr 33%"}, {"frequency_cm-1": 112, "symmetry": "Au", "allowed_in": "neither Raman nor infrared", "gruneisen_parameter": null, "slope_cm-1_per_GPa": null, "kinetic_energy_and_motion": "Hf 98%"}, {"frequency_cm-1": 115, "symmetry": "B3u", "allowed_in": "infrared", "gruneisen_parameter": null, "slope_cm-1_per_GPa": null, "kinetic_energy_and_motion": "Sr 71%, O 18%"}, {"frequency_cm-1": 123, "symmetry": "B1g", "allowed_in": "Raman", "gruneisen_parameter": null, "slope_cm-1_per_GPa": null, "kinetic_energy_and_motion": "Sr 92%"}, {"frequency_cm-1": 124, "symmetry": "B1u", "allowed_in": "infrared", "gruneisen_parameter": null, "slope_cm-1_per_GPa": null, "kinetic_energy_and_motion": "Sr 64%, Hf 23%"}, {"frequency_cm-1": 127, "symmetry": "B1g", "allowed_in": "Raman", "gruneisen_parameter": null, "slope_cm-1_per_GPa": null, "kinetic_energy_and_motion": "Sr 85%"}, {"frequency_cm-1": 131, "symmetry": "B3g", "allowed_in": "Raman", "gruneisen_parameter": null, "slope_cm-1_per_GPa": null, "kinetic_energy_and_motion": "Sr 73%, O 27%"}, {"frequency_cm-1": 135, "symmetry": "B2u", "allowed_in": "infrared", "gruneisen_parameter": null, "slope_cm-1_per_GPa": null, "kinetic_energy_and_motion": "Sr 57%, Hf 31%"}, {"frequency_cm-1": 156, "symmetry": "Ag", "allowed_in": "Raman", "gruneisen_parameter": null, "slope_cm-1_per_GPa": null, "kinetic_energy_and_motion": "Sr 79%, O 21%"}, {"frequency_cm-1": 167, "symmetry": "B2u", "allowed_in": "infrared", "gruneisen_parameter": null, "slope_cm-1_per_GPa": null, "kinetic_energy_and_motion": "Hf 70%, O 28%"}, {"frequency_cm-1": 168, "symmetry": "B3g", "allowed_in": "Raman", "gruneisen_parameter": null, "slope_cm-1_per_GPa": null, "kinetic_energy_and_motion": "Sr 87%"}, {"frequency_cm-1": 175, "symmetry": "B3u", "allowed_in": "infrared", "gruneisen_parameter": null, "slope_cm-1_per_GPa": null, "kinetic_energy_and_motion": "Hf 55%, O 31%"}, {"frequency_cm-1": 195, "symmetry": "B1u", "allowed_in": "infrared", "gruneisen_parameter": null, "slope_cm-1_per_GPa": null, "kinetic_energy_and_motion": "Hf 56%, O 41%"}, {"frequency_cm-1": 198, "symmetry": "Au", "allowed_in": "neither Raman nor infrared", "gruneisen_parameter": null, "slope_cm-1_per_GPa": null, "kinetic_energy_and_motion": "Hf 50%, O 50%"}, {"frequency_cm-1": 199, "symmetry": "B1u", "allowed_in": "infrared", "gruneisen_parameter": null, "slope_cm-1_per_GPa": null, "kinetic_energy_and_motion": "O 78%, Hf 19%"}, {"frequency_cm-1": 207, "symmetry": "B2u", "allowed_in": "infrared", "gruneisen_parameter": null, "slope_cm-1_per_GPa": null, "kinetic_energy_and_motion": "O 50%, Hf 39%"}, {"frequency_cm-1": 214, "symmetry": "B3u", "allowed_in": "infrared", "gruneisen_parameter": null, "slope_cm-1_per_GPa": null, "kinetic_energy_and_motion": "Hf 68%, O 24%"}, {"frequency_cm-1": 215, "symmetry": "B2u", "allowed_in": "infrared", "gruneisen_parameter": null, "slope_cm-1_per_GPa": null, "kinetic_energy_and_motion": "O 60%, Hf 29%"}, {"frequency_cm-1": 224, "symmetry": "B1u", "allowed_in": "infrared", "gruneisen_parameter": null, "slope_cm-1_per_GPa": null, "kinetic_energy_and_motion": "Hf 50%, O 46%"}, {"frequency_cm-1": 230, "symmetry": "B3u", "allowed_in": "infrared", "gruneisen_parameter": null, "slope_cm-1_per_GPa": null, "kinetic_energy_and_motion": "O 76%, Hf 21%"}, {"frequency_cm-1": 234, "symmetry": "B2u", "allowed_in": "infrared", "gruneisen_parameter": null, "slope_cm-1_per_GPa": null, "kinetic_energy_and_motion": "O 77%"}, {"frequency_cm-1": 244, "symmetry": "Ag", "allowed_in": "Raman", "gruneisen_parameter": null, "slope_cm-1_per_GPa": null, "kinetic_energy_and_motion": "O 98%"}, {"frequency_cm-1": 244, "symmetry": "Au", "allowed_in": "neither Raman nor infrared", "gruneisen_parameter": null, "slope_cm-1_per_GPa": null, "kinetic_energy_and_motion": "Hf 62%, O 38%"}, {"frequency_cm-1": 255, "symmetry": "B3u", "allowed_in": "infrared", "gruneisen_parameter": null, "slope_cm-1_per_GPa": null, "kinetic_energy_and_motion": "O 58%, Hf 40%"}, {"frequency_cm-1": 291, "symmetry": "B2g", "allowed_in": "Raman", "gruneisen_parameter": null, "slope_cm-1_per_GPa": null, "kinetic_energy_and_motion": "O 100%"}, {"frequency_cm-1": 293, "symmetry": "B1u", "allowed_in": "infrared", "gruneisen_parameter": null, "slope_cm-1_per_GPa": null, "kinetic_energy_and_motion": "O 83%"}, {"frequency_cm-1": 295, "symmetry": "Ag", "allowed_in": "Raman", "gruneisen_parameter": null, "slope_cm-1_per_GPa": null, "kinetic_energy_and_motion": "O 99%"}, {"frequency_cm-1": 300, "symmetry": "B2u", "allowed_in": "infrared", "gruneisen_parameter": null, "slope_cm-1_per_GPa": null, "kinetic_energy_and_motion": "O 85%"}, {"frequency_cm-1": 304, "symmetry": "B1g", "allowed_in": "Raman", "gruneisen_parameter": null, "slope_cm-1_per_GPa": null, "kinetic_energy_and_motion": "O 99%"}, {"frequency_cm-1": 317, "symmetry": "B3g", "allowed_in": "Raman", "gruneisen_parameter": null, "slope_cm-1_per_GPa": null, "kinetic_energy_and_motion": "O 95%"}, {"frequency_cm-1": 328, "symmetry": "B3u", "allowed_in": "infrared", "gruneisen_parameter": null, "slope_cm-1_per_GPa": null, "kinetic_energy_and_motion": "O 67%, Hf 25%"}, {"frequency_cm-1": 352, "symmetry": "B2u", "allowed_in": "infrared", "gruneisen_parameter": null, "slope_cm-1_per_GPa": null, "kinetic_energy_and_motion": "O 81%"}, {"frequency_cm-1": 399, "symmetry": "B1g", "allowed_in": "Raman", "gruneisen_parameter": null, "slope_cm-1_per_GPa": null, "kinetic_energy_and_motion": "O 99%"}, {"frequency_cm-1": 409, "symmetry": "Ag", "allowed_in": "Raman", "gruneisen_parameter": null, "slope_cm-1_per_GPa": null, "kinetic_energy_and_motion": "O 99%"}, {"frequency_cm-1": 410, "symmetry": "B3g", "allowed_in": "Raman", "gruneisen_parameter": null, "slope_cm-1_per_GPa": null, "kinetic_energy_and_motion": "O 99%"}, {"frequency_cm-1": 431, "symmetry": "B2u", "allowed_in": "infrared", "gruneisen_parameter": null, "slope_cm-1_per_GPa": null, "kinetic_energy_and_motion": "O 84%, Hf 15%"}, {"frequency_cm-1": 444, "symmetry": "Ag", "allowed_in": "Raman", "gruneisen_parameter": null, "slope_cm-1_per_GPa": null, "kinetic_energy_and_motion": "O 100%"}, {"frequency_cm-1": 510, "symmetry": "Au", "allowed_in": "neither Raman nor infrared", "gruneisen_parameter": null, "slope_cm-1_per_GPa": null, "kinetic_energy_and_motion": "O 99%; stretches Hf–O"}, {"frequency_cm-1": 519, "symmetry": "Au", "allowed_in": "neither Raman nor infrared", "gruneisen_parameter": null, "slope_cm-1_per_GPa": null, "kinetic_energy_and_motion": "O 99%; stretches Hf–O"}, {"frequency_cm-1": 529, "symmetry": "B3u", "allowed_in": "infrared", "gruneisen_parameter": null, "slope_cm-1_per_GPa": null, "kinetic_energy_and_motion": "O 99%; stretches Hf–O"}, {"frequency_cm-1": 532, "symmetry": "B1u", "allowed_in": "infrared", "gruneisen_parameter": null, "slope_cm-1_per_GPa": null, "kinetic_energy_and_motion": "O 99%; stretches Hf–O"}, {"frequency_cm-1": 544, "symmetry": "B1u", "allowed_in": "infrared", "gruneisen_parameter": null, "slope_cm-1_per_GPa": null, "kinetic_energy_and_motion": "O 99%; stretches Hf–O"}, {"frequency_cm-1": 549, "symmetry": "B2u", "allowed_in": "infrared", "gruneisen_parameter": null, "slope_cm-1_per_GPa": null, "kinetic_energy_and_motion": "O 99%; stretches Hf–O"}, {"frequency_cm-1": 592, "symmetry": "B2g", "allowed_in": "Raman", "gruneisen_parameter": null, "slope_cm-1_per_GPa": null, "kinetic_energy_and_motion": "O 100%; stretches Hf–O"}, {"frequency_cm-1": 597, "symmetry": "B2g", "allowed_in": "Raman", "gruneisen_parameter": null, "slope_cm-1_per_GPa": null, "kinetic_energy_and_motion": "O 100%; stretches Hf–O"}, {"frequency_cm-1": 600, "symmetry": "B1g", "allowed_in": "Raman", "gruneisen_parameter": null, "slope_cm-1_per_GPa": null, "kinetic_energy_and_motion": "O 100%; stretches Hf–O"}, {"frequency_cm-1": 757, "symmetry": "B3g", "allowed_in": "Raman", "gruneisen_parameter": null, "slope_cm-1_per_GPa": null, "kinetic_energy_and_motion": "O 99%; stretches Hf–O"}, {"frequency_cm-1": 796, "symmetry": "B1g", "allowed_in": "Raman", "gruneisen_parameter": null, "slope_cm-1_per_GPa": null, "kinetic_energy_and_motion": "O 100%; stretches Hf–O"}, {"frequency_cm-1": 824, "symmetry": "B2g", "allowed_in": "Raman", "gruneisen_parameter": null, "slope_cm-1_per_GPa": null, "kinetic_energy_and_motion": "O 100%; stretches Hf–O"}], "bulk_modulus_GPa": 167, "percent_change_of_axes_for_1_percent_of_volume": {"a": 0.38, "b": 0.29, "c": 0.34}}, "ground_state": {"method": "r²SCAN", "program": "dft", "energy_above_hull_meV_per_atom": 0, "magnetic_order": "none"}, "notes_on_the_results": {"notes": ["An imaginary frequency means that in r²SCAN the crystal would distort along that vibration. Moving the atoms along the vibration at 77i cm⁻¹ would lower the space group to P2_1/m.", "No shift counts as a value, since the structure is unstable as calculated.", "Its harmonic spectrum, by frozen waves, has a mode of 77i cm⁻¹ at Γ, so the crystal may distort at 0 K, and all of this is for the undistorted structure."]}, "run_times": {"this_property": ["r²SCAN relaxation in a fixed cell, 8 runs (20 atoms, 150 k-points): from 15 s (3 steps) to 21 s (4 steps) on 16 vCPUs (AMD EPYC), summing to 2.3 min.", "r²SCAN DFPT Γ-point phonons with their ground state, 3 runs (20 atoms, 32 k-points): 34 to 36 s each on 16 vCPUs (AMD EPYC), summing to 1.8 min.", "Together these used 65 vCPU-minutes."]}}